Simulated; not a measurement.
{"film": "amorphous InGaZnO₄ (cooled at 270 K/ps)", "defect": "an oxygen vacancy", "method": "Plane-wave PAW DFT in VASP 6.6.1, with the potentials In_d, Ga_d_GW, Zn, O and H, at 450 eV, in a periodic amorphous cell of about 72 metal atoms, made self-consistent at the one k-point (¼, ¼, ¼). Each run begins with a rough one in PBEsol, which in a charged cell gives a BRMIX warning, as it starts from neutral atoms. Every run is a single point at a structure that r²SCAN relaxed in our DFT code, in a cell that a learned potential had quenched. A defect's structure is a minimum from a search about one site. It needn't be the lowest there, nor its charge the stable one. The cell has one defect for about 100 O, and a uniform background cancels any charge. Its O are matched to the perfect film's by the least movement, which also names any vacant site, and a distance from the defect is from the nearest of that site and its H. The O K edge is the absorption of X-rays by one O's 1s electron, in the dipole approximation, as the mean of three polarisations. The cell is made self-consistent, without spin, with a whole 1s electron or half of one taken from that O and from the cell, in the meta-GGA r²SCAN or LAK. With that density held, the empty levels are found at four special k-points. A line's energy is its level, plus the cost in total energy of the whole hole in the same functional, plus one constant for each method, which puts crystalline ZnO's highest peak at 537.6 eV, the median of seven published spectra, which span 1.1 eV. Lines are Gaussians, 1 eV wide at half height, and there are no vibrations or excitations of a second electron. Everything is for 528 to 548 eV. The edge is where the cross-section first reaches 0.25 Mb, the mean energy is weighted by it, and a peak is a maximum that stands out by 3% of the highest. An initial-state shift is the depth of r²SCAN's 1s level with no hole, less the mean in the perfect cell. For that, the levels of the half of the atoms that lie furthest from the defect are aligned with the perfect cell's. The O is the hydroxyl's, or at a vacancy the one within 4 Å whose level the vacancy changes most, up or down. It's compared with the O at the same site of the perfect film. A film's spectrum would be the mean over all its O. The initial-state shifts aren't corrected for the charged defect's periodic images or background. In, Ga and Zn count as bonded to O within 2.65, 2.35 and 2.5 Å, and to H within 2.45, 2.2 and 2.25, and H to O within 1.3.", "film's_making": "The film is modelled by 8 cubic, periodic and stoichiometric cells of 168 atoms, with no surface and no hydrogen of their own. A learned potential cooled each from a melt, at 270 K/ps from 1,900 to 700 K, at no pressure. r²SCAN relaxed the cells to zero pressure, though a cube keeps a shear stress of about 1 GPa, and aged them: it put a vacancy (neutral, and +2) or a proton at each O, or a hydride beside each metal atom, relaxed, undid that and relaxed again, and kept any form that was over 0.04 eV lower with no O–O or metal–metal bond. A wider search can still find lower ones. A sputtered or ALD film isn't made so, and its structure may differ.", "known_errors": "At three sites in r²SCAN with a whole hole, a 3×3×3 mesh in place of the four k-points changed the cross-section by 1% on average, and moved the edge and peaks by at most 0.1 eV, though a faint peak can come or go. No larger cell was tried, and no second code has repeated a spectrum.", "lab_check": "Six measured peaks of crystalline β-Ga₂O₃, In₂O₃ and Mg(OH)₂ were compared with our nearest ones. On the scale that we had fixed beforehand, from the highest peaks of ZnO and MgO, r²SCAN's with a whole hole were 1.0 eV off on average, or 30% of the peaks' spacing, which misses our bar of 15%. That matched different peaks of MgO, so after seeing the spectra we set the scale here on ZnO alone. On it the miss is 0.5 eV (15%) with a whole hole in either functional, which is no fresh test. Half a hole does as well on the oxides, but gives no separate first peak in the hydroxide. The heights weren't checked, and we found no measured spectrum of a film like these or of a defect.", "series": "O K edges: oxygen vacancies in amorphous InGaZnO₄ (cooled at 270 K/ps)", "cell": {"name": "cell 4, site 121", "atoms_with_no_defect": "In24 Ga24 Zn24 O96", "side_Å": 12.87, "film's_density_g/cm³": 5.75}, "charge": "+2", "metals_about_the_vacant_site_in_the_perfect_film": "InGaZn", "atoms_within_4_Å_of_the_defect_or_described_below,_by_their_numbers_in_this_cell,_xyz_in_Å": "the vacant site: 0.00 0.00 0.00; Zn 62: -0.45 1.47 1.44; In 2: -0.44 0.24 -2.49; O 119: -1.84 -1.20 -1.75; O 150: 1.25 1.70 1.95; Ga 39: -2.54 -1.56 -0.10; O 164: -1.95 2.18 0.65; O 99: -1.51 -2.34 1.13; O 108: -1.56 0.17 2.63; O 124: 0.99 1.71 -2.40; Ga 42: -0.84 -1.52 2.59; O 92: 0.59 -1.58 -2.64; O 76: 1.30 -2.78 0.77; O 109: 0.91 -1.20 3.03; Ga 32: 2.64 -2.24 -0.32; O 123: 3.05 -0.98 -1.61; O 115: -2.29 1.38 -2.44; O 148: -3.61 -0.18 0.40; Zn 50: 2.87 1.59 -1.77; Zn 68: -0.26 -3.77 0.53; O 116: 2.68 2.93 -0.44", "about_this_form": ["The perfect film here is a lower form of the cell, to which the search for this defect led."], "O": "atom 108", "is": "the most changed O within 4 Å", "neighbours_(and_how_many_O_each_metal_has)": "Ga at 1.83 Å (4 O), Zn at 2.07 Å (4 O), Zn at 2.07 Å (3 O), In at 2.14 Å (6 O)", "from_the_defect_Å": 3.06, "in_the_perfect_film": "Zn at 2.00 Å (4 O), Ga at 2.00 Å (5 O), In at 2.12 Å (6 O), Zn at 2.22 Å (4 O)", "moved_from_there_Å": 0.26, "initial-state_shift_in_r²SCAN_eV": 0.39, "of_which_the_change_from_the_perfect_film_eV": 1.14, "absorption_in_the_perfect_film": {"cross-section_in_Mb_at_every_0.5_eV_from_528_eV": {"r²SCAN, whole hole": "0.00 0.00 0.00 0.00 0.02 0.05 0.10 0.20 0.33 0.44 0.54 0.68 0.86 1.02 1.01 0.88 0.65 0.56 0.65 0.78 0.85 0.84 0.86 0.90 0.82 0.65 0.56 0.51 0.45 0.41 0.40 0.38 0.35 0.32 0.28 0.24 0.22 0.23 0.25 0.26 0.27", "r²SCAN, half a hole": "0.00 0.00 0.00 0.02 0.04 0.07 0.13 0.23 0.32 0.43 0.54 0.65 0.86 0.99 1.02 0.88 0.69 0.69 0.82 0.91 0.90 0.90 1.01 1.15 1.10 0.95 0.83 0.71 0.60 0.56 0.54 0.49 0.44 0.39 0.33 0.28 0.28 0.29 0.29 0.30 0.30", "LAK, whole hole": "0.00 0.00 0.00 0.00 0.02 0.05 0.11 0.22 0.33 0.41 0.53 0.69 0.87 1.00 0.97 0.82 0.61 0.56 0.64 0.76 0.82 0.79 0.80 0.84 0.78 0.65 0.56 0.51 0.46 0.42 0.40 0.37 0.34 0.30 0.26 0.23 0.21 0.23 0.25 0.26 0.26"}, "peaks_in_eV_(and_Mb)": {"r²SCAN, whole hole": "534.7 (1.03), 539.5 (0.90)", "r²SCAN, half a hole": "534.9 (1.02), 539.6 (1.16)", "LAK, whole hole": "534.6 (1.00), 538.0 (0.82), 539.5 (0.84)"}, "edge_eV": {"r²SCAN, whole hole": 531.69, "r²SCAN, half a hole": 531.62, "LAK, whole hole": 531.63}, "mean_energy_eV": {"r²SCAN, whole hole": 538.36, "r²SCAN, half a hole": 538.7, "LAK, whole hole": 538.34}}, "absorption_with_the_defect": {"cross-section_in_Mb_at_every_0.5_eV_from_528_eV": {"r²SCAN, whole hole": "0.00 0.00 0.00 0.00 0.00 0.00 0.01 0.04 0.13 0.29 0.49 0.66 0.84 1.06 1.07 0.91 0.83 0.80 0.79 0.89 1.04 1.01 0.78 0.59 0.54 0.57 0.60 0.55 0.46 0.41 0.36 0.34 0.34 0.34 0.36 0.35 0.34 0.33 0.29 0.28 0.28", "r²SCAN, half a hole": "0.00 0.00 0.00 0.00 0.00 0.01 0.03 0.08 0.17 0.29 0.41 0.54 0.75 0.95 1.00 0.95 0.90 0.81 0.85 1.08 1.31 1.24 0.97 0.77 0.74 0.83 0.84 0.72 0.62 0.54 0.48 0.45 0.43 0.44 0.43 0.41 0.40 0.37 0.34 0.34 0.34", "LAK, whole hole": "0.00 0.00 0.00 0.00 0.00 0.00 0.02 0.06 0.18 0.32 0.46 0.60 0.82 1.06 1.04 0.88 0.80 0.77 0.76 0.87 0.99 0.92 0.71 0.57 0.53 0.56 0.59 0.55 0.46 0.41 0.36 0.34 0.34 0.33 0.34 0.33 0.32 0.31 0.28 0.28 0.29"}, "peaks_in_eV_(and_Mb)": {"r²SCAN, whole hole": "534.8 (1.10), 538.2 (1.06), 541.0 (0.60)", "r²SCAN, half a hole": "534.9 (1.01), 538.1 (1.33), 540.7 (0.86)", "LAK, whole hole": "534.7 (1.09), 538.1 (0.99), 541.0 (0.59)"}, "edge_eV": {"r²SCAN, whole hole": 532.39, "r²SCAN, half a hole": 532.33, "LAK, whole hole": 532.25}, "mean_energy_eV": {"r²SCAN, whole hole": 538.68, "r²SCAN, half a hole": 539.06, "LAK, whole hole": 538.65}}, "change_from_the_perfect_film_eV": {"edge": {"r²SCAN, whole hole": 0.7, "r²SCAN, half a hole": 0.71, "LAK, whole hole": 0.62}, "mean energy": {"r²SCAN, whole hole": 0.32, "r²SCAN, half a hole": 0.37, "LAK, whole hole": 0.31}}, "run_times": ["r²SCAN ground state, with core levels and field gradients, in VASP, 2 runs (167 to 168 atoms): 883 to 1,034 s each on 16 vCPUs (AMD EPYC).", "r²SCAN single point with a core hole, and its absorption at that density, in VASP, 2 runs (167 to 168 atoms): 1,789 to 2,258 s each on 16 vCPUs (AMD EPYC, Intel Xeon).", "r²SCAN single point with half a core hole, and its absorption at that density, in VASP, 2 runs (167 to 168 atoms): 2,178 to 2,376 s each on 16 vCPUs (AMD EPYC).", "LAK single point with a core hole, and its absorption at that density, in VASP, 2 runs (167 to 168 atoms): 1,622 to 2,357 s each on 16 vCPUs (AMD EPYC).", "LAK ground state, with core levels and field gradients, in VASP, 2 runs (167 to 168 atoms): 556 to 1,424 s each on 16 vCPUs (Intel Xeon)."]}